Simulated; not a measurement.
{"formula": "Sr2YVO6", "space_group": "C2/m", "property": "elastic stiffness", "method": {"name": "r²SCAN, from the stresses under strains of about 1% with the atoms relaxed, at 0 K", "program": "dft", "known_error": "In our tests of r²SCAN on semiconductors and insulators without moments, the bulk modulus was typically 6% from the measured one (167 crystals), and the shear modulus 4%, mostly too high (57)."}, "notes": ["The constants are the independent ones, in Voigt's notation, with x along a and y in the plane of a and b.", "The first three moduli are a polycrystal's, as Hill's means of Reuss's and Voigt's bounds, and they give the sound speeds and the Debye temperature. The hydrostatic bulk modulus is a single crystal's, in the limit of zero pressure. The minimum conductivity is Cahill's estimate of what vibrations alone would carry in the same solid fully disordered, at high temperature, and isn't the crystal's.", "An elastically stable crystal can still have unstable vibrations.", "The remaining notes are on the crystal's structure and ground state.", "The gap in r²SCAN is typically 20 to 30% too narrow, by our tests."], "structure": {"cell": {"a": 9.828, "b": 5.697, "c": 5.76, "beta": 125.08}, "sites": [["Sr", "4i", 0.2473, 0, 0.7393], ["Y", "2a", 0, 0, 0], ["V", "2d", 0, 0.5, 0.5], ["O", "4i", 0.2721, 0, 0.201], ["O", "8j", 0.039, 0.2677, 0.3118]], "relaxed_in": "r²SCAN", "starting_structure": "a calculated one from the Alexandria database"}, "values": {"bulk_modulus_GPa": 154, "shear_modulus_GPa": 57.8, "young_modulus_GPa": 154, "poisson_ratio": 0.33, "elastically_stable": true, "elastic_constants_GPa": {"C11": 270, "C12": 78.4, "C13": 110, "C22": 251, "C23": 121, "C33": 253, "C44": 37.4, "C55": 86.2, "C66": 36.2, "C15": 11.0, "C25": -14.8, "C35": -19.8, "C46": -5.5}, "density_g_per_cm3": 5.17, "hydrostatic_bulk_modulus_GPa": 154, "bulk_modulus_bounds_GPa": [154, 155], "shear_modulus_bounds_GPa": [52.6, 63.0], "universal_anisotropy_index": 0.99, "bulk_over_shear_modulus": 2.67, "young_moduli_along_x_y_z_GPa": [214, 190, 170], "linear_compressibilities_along_x_y_z_per_TPa": [2.21, 2.42, 1.87], "longitudinal_sound_speed_km_per_s": 6.69, "transverse_sound_speed_km_per_s": 3.34, "mean_sound_speed_km_per_s": 3.75, "debye_temperature_K": 472, "minimum_lattice_thermal_conductivity_W_per_m_K": 1.3}, "ground_state": {"method": "r²SCAN", "program": "dft", "energy_above_hull_meV_per_atom": 117, "magnetic_order": "none"}, "run_times": {"this_property": ["r²SCAN relaxation in a fixed cell for the elastic constants, 9 runs (10 atoms, 5×5×5 k-mesh): from 5 s (1 step) to 21 s (5 steps) on 16 vCPUs (AMD EPYC), summing to 86 s."]}}